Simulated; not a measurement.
{"formula": "PdSe2", "space_group": "Pbca", "property": "the optical frequencies, with the atoms that move in each", "method": {"name": "lattice dynamics at Γ, starting from the crystal as relaxed in LAK", "program": "VASP 6.6.1", "run_in": "LAK", "as_run": ["VASP calculated the vibrations at Γ from displacements in LAK, for the relaxed crystal."], "in_general": "The harmonic frequencies at the zone centre of the primitive cell are calculated in the ground state's own method and magnetic order, for a metal or an insulator. They leave out the longitudinal shift, anharmonicity and the rest of the zone, so they can't show that a crystal is stable. Against 15 or more crystals' measurements, r²SCAN's and HSE06's highest frequency was typically 2 or 3% off, more if soft. Our DFT code gives the force constants, or VASP the forces on displaced atoms, from which our own scripts take them. The scripts impose the crystal's symmetry and the acoustic sum rule, and find the modes."}, "notes": ["VASP calculated the vibrations at Γ from displacements in LAK, for the relaxed crystal."], "caution": "Some of these results are doubtful; see the notes after them.", "structure": {"cell": {"a": 5.858, "b": 5.993, "c": 8.622}, "sites": [["Pd", "4a", 0, 0, 0], ["Se", "8c", 0.1094, 0.1165, 0.4156]], "relaxed_in": "LAK", "starting_structure": "a measured one from the Crystallography Open Database"}, "values": {"lowest_optical_vibration_at_Γ_in_cm⁻¹": 14, "highest_vibration_at_Γ_without_the_longitudinal_shift_in_cm⁻¹": 270}, "notes_on_the_results": {"notes": ["Optical vibrations at Γ in cm⁻¹, each with the element that has the largest share of its kinetic energy: 14 (59% Se), 20 (59% Se), 43 (51% Pd), 84 (90% Pd), 84 (90% Pd), 96 (96% Se), 98 (96% Se), 116 (60% Se), 117 (54% Se), 128 (54% Se), 130 (50% Se), 130 (52% Se), 131 (56% Se), 137 (100% Se), 138 (100% Se), 138 (100% Se), 138 (100% Se), 189 (61% Pd), 190 (59% Pd), 193 (100% Se), 194 (100% Se), 199 (65% Pd), 200 (64% Pd), 206 (100% Se), 207 (100% Se), 226 (59% Pd), 227 (59% Pd), 228 (58% Pd), 229 (58% Pd), 259 (100% Se), 260 (100% Se), 269 (100% Se), 270 (100% Se). In a polar crystal these are the transverse frequencies.", "The lowest frequency is too near zero to tell whether the crystal would distort, since for such a vibration a real one under 20 cm⁻¹ can't be told from an imaginary one.", "Each element's frequency in cm⁻¹, if one of its atoms moved in every primitive cell, all in step, with the other atoms held, as a root mean square over sites and directions: Pd 151 and Se 174. The root mean square of all the frequencies at Γ, with the three acoustic ones as zero, is 167 cm⁻¹."], "on_the_method": {"caveats": ["The lowest frequency is too near zero to tell whether the crystal would distort, since for such a vibration a real one under 20 cm⁻¹ can't be told from an imaginary one."]}}, "run_times": {"this_calculation": ["VASP, LAK forces in one displaced cell for Γ phonons, 24 runs (12 atoms): from 3.3 min (72 k-points) to 29 min (294 k-points) on 16 vCPUs, summing to 4.3 h."]}}